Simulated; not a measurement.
{"formula": "La2Al3", "space_group": "Fdd2", "property": "relaxed structure and formation energy", "method": {"name": "r²SCAN", "program": "dft", "known_error": "On alloys and other crystals with few anions or none in our tests, it missed measured formation enthalpies by 0.05 eV per atom and volumes by 1.5% on average. Its competing phases and elements may have used any of our builds. Put on one zero, their energies agreed within 0.13 meV per atom in nine of ten, but about one magnetic run in fifty ended in another state."}, "notes": ["The hull is built from a list of measured and predicted phases of these elements, in the same method. Most of those were relaxed by a learned potential and then loosely by DFT, which in a few left the potential's cell as it was.", "The states at the Fermi level are averaged over about 0.1 eV.", "A label such as Al1 counts that element's sites, in the structure's order.", "The formation energy is relative to double hcp La and fcc Al."], "values": {"formation_energy_eV_per_atom": -0.439, "energy_above_hull_meV_per_atom": 72, "cohesive_energy_eV_per_atom": 4.17, "band_gap_eV": 0.0, "states_at_fermi_level_per_eV_per_atom": 0.88, "unenhanced_sommerfeld_coefficient_mJ_per_K2_per_mol_of_atoms": 2.07, "density_g_per_cm3": 4.6, "volume_Å3_per_atom": 25.88, "magnetic_order": "none", "dimensions_of_bonding": 3, "is_polar": true, "nearest_neighbours_Å": {"Al–Al": 2.73, "La–Al": 3.24}, "neighbours": {"La": "10 Al at 3.24 to 3.76 Å and 5 La (2 at 3.83, 1 at 3.85 and 2 at 3.92 Å)", "Al1": "4 Al (2 at 2.73 and 2 at 2.75 Å) and 6 La (2 at 3.48, 2 at 3.53 and 2 at 3.65 Å)", "Al2": "4 Al (1 at 2.73, 1 at 2.75 and 2 at 3.02 Å) and 6 La at 3.24 to 3.32 Å"}, "lowest_mixture_of_other_formulas": [{"formula": "LaAl2", "space_group": "Fd-3m", "share_of_atoms": 0.6, "formation_energy_eV_per_atom": -0.541, "structure_is_from": "the Materials Project"}, {"formula": "LaAl", "space_group": "Cmcm", "share_of_atoms": 0.4, "formation_energy_eV_per_atom": -0.466, "structure_is_from": "the Materials Project"}], "energy_above_that_mixture_meV_per_atom": 72}, "structure": {"cell": {"a": 10.39, "b": 16.234, "c": 6.136}, "sites": [["La", "16b", 0.0805, 0.202, 0], ["Al", "8a", 0, 0, 0.2232], ["Al", "16b", 0.0779, 0.1237, 0.4994]], "relaxed_in": "r²SCAN", "before_relaxation": {"source": "a guess, made by putting other elements into a known structure and scaling its cell", "space_group": "Fdd2", "cell": {"a": 10.7, "b": 15.76, "c": 6.229}, "sites": [["La", "16b", 0.0769, 0.1983, 0], ["Al", "8a", 0, 0, 0.1784], ["Al", "16b", 0.0726, 0.1201, 0.5019]]}}, "notes_on_the_results": {"notes": ["DFT reaches this structure both by itself and after a learned potential has taken the relaxation's first steps. No distortion of lower symmetry was looked for, except any that an order of spins or orbitals brings, so the crystal may be unstable against one.", "Another structure of this formula, one from Alexandria in space group Cmce, lies 31 meV per atom below the crystal. That structure has a formation energy of −0.470 eV per atom and 25.7 Å³ per atom, and is listed with 10 atoms in its primitive cell. On its own mesh of k-points, that structure's gap is zero in r²SCAN.", "No lower state came from starting with parallel or opposed spins. The first, coarse run had moments, which died in the relaxation."]}, "run_times": {"relaxation_and_ground_state": ["The learned potential PET-MAD, first guess at the structure, which DFT may not use (10 atoms): 12 s on 4 vCPUs (AMD EPYC).", "r²SCAN single point, 8 runs (10 atoms): from 22 s (135 k-points, light settings) to 71 s (135 k-points, spin-polarised, light settings) on 4 vCPUs (Intel Xeon), summing to 6.0 min.", "r²SCAN single point, 5 runs (spin-polarised, light settings): from 11 s to 18 s (both of those: 10 atoms, 135 k-points) on 16 vCPUs (AMD EPYC), summing to 74 s.", "r²SCAN relaxation, 5 runs (10 atoms, spin-polarised): from 18 s (63 k-points, 5 steps) to 28 s (144 k-points, 5 steps) on 16 vCPUs (AMD EPYC), summing to 1.9 min.", "r²SCAN single point with band energies (10 atoms, 192 k-points, bands at 147 k-points): 45 s on 16 vCPUs (Intel Xeon).", "Together these used 87 vCPU-minutes."]}}